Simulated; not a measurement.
{"step": "N2H4* → 2 NH2*", "covered_by": "PF3*, 3 in the cell, or 3.0 a nm²", "face": "Rh(111)", "about": "Part of a network of reactions for the thermal atomic layer deposition of Rh on itself. The slab was cut from the crystal at rev-vdW-DF2's lattice (a = 3.811 Å), and is 6.6 Å thick, with its lowest 50% of atoms held. In rev-vdW-DF2's tests of this slab with Cl, CO and an adatom, a finer k-mesh than the energies' moved an energy of adsorption by up to 0.01 eV (0.6%), a wider cell (where the site was the same) by 0.04 eV (2.1%), and more held layers by 0.06 eV (3.0%), where the percentages are of those energies' mean size. The clean slab has no moment in rev-vdW-DF2, but r²SCAN+rVV10 has a magnetic state that is 3 meV an atom lower, which isn't used.", "method": "Plane-wave PAW DFT in our DFT code. rev-vdW-DF2 made the structures and vibrations, from starts that learned potentials proposed, and r²SCAN+rVV10, optB88-vdW and RPBE are single points on those structures. optB88-vdW is close kin to rev-vdW-DF2, so their agreement shows little. RPBE has no dispersion, so it binds large fragments too weakly, to the slab and to each other. A star marks what is adsorbed. Energies are electronic, with no zero-point energy unless they say so. PET-MAD ran with D3 dispersion. The slab is Rh64, with its lowest 32 atoms held, in a cell of 1.01 nm² by 22.5 Å, with a dipole correction. Its k-mesh is 2×2 shifted for structures and 3×3 shifted for energies, which are extrapolated from a Gaussian smearing of 0.2 eV. Each energy had a search for lower electronic states. rev-vdW-DF2's also tested for a magnet, and the other methods have spin only where it found one. In a bond or a structure the slab's atoms are marked (s) and the layer's (l), and z is from the slab's highest atom under the layer alone. Atoms count as bonded within 1.22 times the sum of their covalent radii plus 0.1 Å, and hollows of different stacking aren't told apart. Wavenumbers are with the slab held still, so by the reduced mass the stretch of a bond to one of its atoms is too low, by up to about half where that atom is much the lighter. The layer is held still too, so the stretch of a heavy atom's bond to one of its light atoms can be several times too low. The layer's copies are spectators, and whatever the equation names is added to them. Every structure has that same count, which stay whole on the slab but are arranged anew, and its energy is taken against the layer alone, as its own search arranged it, which needn't be the lowest way. What is added can squeeze the spectators into the rest of a small cell, which can cost more than on a wide face at this coverage. Only a metal atom that is added, bare or in a complex, may bond to spectators, and not if one of its ligands is their like. Any other bond to one counts as another species, and so as another step. Whether such a layer would form, or last at a process's temperature, isn't tested here. Each reactant and product is at its lowest found, in a cell of its own with the whole layer.", "the_layer_alone_in_rev-vdW-DF2": {"copies_by_their_bonds": {"P to 1 Rh": 3}}, "search": "The learned potential PET-MAD began 18 scans and 40 guesses with the bonds half made, tried tops in 64 further arrangements of the spectators, and refined the lowest. DFT tried 3 of its lowest paths, and a lower one may exist. Moves between sites, of the spectators too, are taken to be faster than the step.", "known_errors": ["Against 15 barriers of small molecules on Ru, Rh, Ir and NiAl, derived from measurements (three are those of functionals that match molecular beams, one of them RPBE), the mean absolute error was 0.41 eV (46% of the mean size) in rev-vdW-DF2, 0.50 (55%) in r²SCAN+rVV10, 0.35 (39%) in optB88-vdW and 0.16 (18%) in RPBE. On average rev-vdW-DF2 put the 7 from the gas 0.56 eV (77%) too low, the 5 splittings on the surface 0.29 eV (31%) too low and the 3 recombinations 0.28 eV (22%) too high. In rev-vdW-DF2, 29 differences between them of over 0.2 eV (0.87 on average) were 58% off, and 86% had the right sign. So rev-vdW-DF2 missed our pass mark (0.2 eV and 25%, with differences under 50% off and 85% right in sign). RPBE met it. Trends between faces are barely tested. No measured case had a halogen, a precursor or a large ligand, or was on Mo or a silicide.", "That check is of clean faces. Among spectators only two values were checked, water's binding among O on Ru and CO's barrier to burning among O on Rh (with 0.44 of a layer, against the measured 0.5), and the mean absolute error was 0.18 eV (20% of the mean size) in rev-vdW-DF2, 0.33 (37%) in r²SCAN+rVV10, 0.18 (21%) in optB88-vdW and 0.27 (30%) in RPBE. These are too few for a pass.", "A lower arrangement may exist. A fragment that is no step's reactant has seldom had such a start.", "Of 161 random states and tops on covered faces, a search twice as long from another seed found one lower by over 0.1 eV for 29 (18%), by 1.12 eV at most, and only a higher one for 25. It found one for 1 of the 2 that had none.", "In 14 random cases with no spin in the narrower cells, VASP's r²SCAN+rVV10 gave the saddles' heights over their two ends within 0.008 eV of this program's on average (1.0% of their mean size), and 0.04 eV at worst."], "outcome": "The top is a saddle that was converged on DFT's forces, with a negative curvature along its mode. DFT relaxations from its two sides gave the structures before and after it. Those could stop at 0.05 eV/Å, so either may be a shelf and no true minimum.", "top_above_the_reactants_eV": {"covered": {"rev-vdW-DF2": 0.53, "r²SCAN+rVV10": 0.61, "optB88-vdW": 0.47, "RPBE": 0.51, "range": "0.14 eV, 26% of their mean size (0.14 eV without RPBE)"}, "clean": {"rev-vdW-DF2": 0.39, "r²SCAN+rVV10": 0.49, "optB88-vdW": 0.33, "RPBE": 0.33}}, "top_above_the_free_molecule_eV": {"covered": {"rev-vdW-DF2": -1.28, "r²SCAN+rVV10": -1.39, "optB88-vdW": -1.35, "RPBE": -0.24, "range": "1.15 eV, 108% of their mean size (0.11 eV without RPBE)", "signs": "agree"}, "clean": {"rev-vdW-DF2": -1.17, "r²SCAN+rVV10": -1.28, "optB88-vdW": -1.19, "RPBE": -0.27}}, "top_above_the_products_eV": {"covered": {"rev-vdW-DF2": 1.7, "r²SCAN+rVV10": 1.91, "optB88-vdW": 1.65, "RPBE": 1.64, "range": "0.27 eV, 16% of their mean size (0.26 eV without RPBE)"}, "clean": {"rev-vdW-DF2": 1.69, "r²SCAN+rVV10": 1.92, "optB88-vdW": 1.66, "RPBE": 1.59}}, "reaction_energy_eV": {"covered": {"rev-vdW-DF2": -1.16, "r²SCAN+rVV10": -1.3, "optB88-vdW": -1.18, "RPBE": -1.13, "range": "0.17 eV, 14% of their mean size (0.14 eV without RPBE)", "signs": "agree"}, "clean": {"rev-vdW-DF2": -1.3, "r²SCAN+rVV10": -1.44, "optB88-vdW": -1.33, "RPBE": -1.26}}, "rise_of_the_top_from_the_clean_face_eV": {"rev-vdW-DF2": -0.11, "r²SCAN+rVV10": -0.12, "optB88-vdW": -0.16, "RPBE": 0.03, "range": "0.19 eV, 181% of their mean size (0.05 eV without RPBE)", "signs": "too near zero to tell"}, "rates": {"about": "By transition-state theory, at kT/h over the highest in free energy of the top and the two sides, with no tunnelling, diffusion or count of equivalent paths. Where two fragments meet, a constant is per site, and is to be multiplied by both coverages. The adsorbate's atoms vibrate harmonically on a rigid slab, with imaginary modes and those under 50 cm⁻¹ raised to that, which understates the entropy of what is loosely bound. They leave out the layer's own vibrations and the entropy of its arrangements.", "°C": [200, 300, 400], "forward": {"rev-vdW-DF2_zero_point_change_to_the_top_eV": -0.16, "rev-vdW-DF2_prefactor_over_the_top_at_300_°C_per_s": "9.4e+12", "log10_rate_constant_per_s": {"rev-vdW-DF2": [8.9, 9.7, 10.3], "r²SCAN+rVV10": [8.1, 9.0, 9.7], "optB88-vdW": [9.5, 10.2, 10.7], "RPBE": [9.1, 9.9, 10.5], "range": [1.4, 1.2, 1.0], "range_without_RPBE": [1.4, 1.2, 1.0]}}, "backward": {"rev-vdW-DF2_zero_point_change_to_the_top_eV": -0.06, "rev-vdW-DF2_prefactor_over_the_top_at_300_°C_per_s": "2.0e+13", "log10_rate_constant_per_s": {"rev-vdW-DF2": [-4.2, -1.1, 1.1], "r²SCAN+rVV10": [-6.5, -3.0, -0.5], "optB88-vdW": [-3.7, -0.7, 1.4], "RPBE": [-3.6, -0.6, 1.5], "range": [2.9, 2.4, 2.0], "range_without_RPBE": [2.8, 2.3, 1.9]}}, "from_the_gas": {"about": "Of an ideal gas that is trapped at every collision, and then either leaves or takes this step, on 15 sites a nm². It assumes a free way to where the path begins, which may be a ready hole in the layer, so the real chance may be orders of magnitude lower.", "collisions_per_site_and_s_at_10_Pa": [14000.0, 13000.0, 12000.0], "log10_chance_per_collision_if_the_way_in_is_free": {"rev-vdW-DF2": [0.0, 0.0, 0.0], "r²SCAN+rVV10": [0.0, 0.0, 0.0], "optB88-vdW": [0.0, 0.0, 0.0], "RPBE": [-1.1, -1.5, -1.7], "range": [1.1, 1.5, 1.7], "range_without_RPBE": [0.0, 0.0, 0.0]}}}, "in_rev-vdW-DF2": {"apart": {"N2H4*": "N to 1 Rh (×2)", "NH2*": "N to 2 Rh"}, "along_the_path": {"before": {"eV_against_the_top_on_the_structures_mesh": -0.53, "parting_N1–N4_Å": 1.47, "bonded": "N to 1 Rh (×2)"}, "top": {"eV_against_the_top_on_the_structures_mesh": 0.0, "parting_N1–N4_Å": 2.27, "bonded": "N to 1 Rh (×2)"}, "after": {"eV_against_the_top_on_the_structures_mesh": -1.47, "parting_N1–N4_Å": 3.06, "bonded": "N to 2 Rh (×2)"}}, "at_the_top": {"bonds_to_the_slab_Å": {"N1–Rh(s)": [1.94], "N4–Rh(s)": [1.94]}, "own_bonds_Å": {"N1–H2": 1.02, "N1–H3": 1.02, "N4–H5": 1.02, "N4–H6": 1.02}, "bader_charge_e": -0.13, "bader_charges_e": {"N1": -0.84, "H2": 0.39, "H3": 0.39, "N4": -0.85, "H5": 0.39, "H6": 0.39}, "work_function_eV": {"the_layer_alone": 5.61, "with_it": 4.98}, "wavenumbers_cm-1": "110i 127 151 218 467 473 482 504 553 644 696 714 1443 1459 3345 3349 3468 3471", "to_the_nearest_spectators_Å": ["H6–F(l) 2.41", "H5–F(l) 2.43", "N1–P(l) 3.31"], "structure_Å": "N1 0.00 0.00 1.93; H2 0.09 -0.86 2.48; H3 0.14 0.84 2.50; N4 -2.27 0.02 1.88; H5 -2.45 -0.82 2.43; H6 -2.42 0.88 2.42; Rh(s) 0.28 0.02 0.00; Rh(s) -2.37 0.02 -0.06; F(l) -2.24 3.23 2.89; F(l) -2.12 -3.18 2.88; P(l) 3.30 0.03 2.12"}}, "doubts": ["The barrier to getting through the layer from the gas has no estimate here, and may be what limits this step."], "run_times": ["a search for a fragment's layers with the learned potential PET-MAD (96 atoms): 1,648 s on 16 vCPUs (AMD EPYC).", "anneals by molecular dynamics, and relaxations with a learned potential, and not DFT (76 atoms): 96 s on one shared H100.", "relaxations with a learned potential, and not DFT (76 atoms): 1 s on one shared H100.", "rev-vdW-DF2 relaxation of a slab in our DFT code, 4 runs (76 atoms): 60 to 144 s each on 16 vCPUs (AMD EPYC).", "rev-vdW-DF2 single point on a slab in our DFT code, with a search for lower electronic states, 3 runs (76 to 82 atoms): 48 to 939 s each on 16 vCPUs (AMD EPYC, Intel Xeon).", "a search for a fragment's poses with the learned potential PET-MAD (70 atoms): 148 s on 16 vCPUs (AMD EPYC).", "a search for a step's saddles with the learned potential PET-MAD, 2 runs (70 to 82 atoms): 1,165 to 1,340 s each on 16 vCPUs (AMD EPYC).", "a search for a fragment's poses among spectators with the learned potential PET-MAD (82 atoms): 356 s on 16 vCPUs (AMD EPYC).", "rev-vdW-DF2 search for a saddle and its ends in our DFT code, with the learned potential PET-MAD choosing the steps (82 atoms): 709 s on 16 vCPUs (AMD EPYC).", "r²SCAN+rVV10 single point on a slab in our DFT code, with a search for lower electronic states, 2 runs (76 to 82 atoms): 117 to 140 s each on 16 vCPUs (AMD EPYC).", "optB88-vdW single point on a slab in our DFT code, with a search for lower electronic states, 2 runs (76 to 82 atoms): 39 to 99 s each on 16 vCPUs (AMD EPYC, Intel Xeon).", "RPBE single point on a slab in our DFT code, with a search for lower electronic states, 2 runs (76 to 82 atoms): 44 to 58 s each on 16 vCPUs (AMD EPYC, Intel Xeon).", "rev-vdW-DF2 force constants of an adsorbate by finite differences in our DFT code (82 atoms): 975 s on 16 vCPUs (Intel Xeon)."]}